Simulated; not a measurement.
{"formula": "C14H10O5", "space_group": "P-1", "property": "refractive index and optical absorption", "method": {"name": "r²SCAN+rVV10 by independent particles, moved to HSE06's gap, without excitons, local fields, phonons or spin–orbit coupling", "program": "dft", "known_error": "In our tests on three crystals of molecules or rare-gas atoms the refractive index was 6 to 9% too high, partly because their relaxed cells are denser than the measured ones."}, "notes": ["Local fields, which are strong in a molecule or a molecular ion, would lower the index most along its bonds, and can halve the birefringence, though they hardly changed a carbonate's.", "The onsets rest on HSE06's gap, which is too narrow in such crystals, and leave out excitons, which lower a real edge and so take back much of that error, or reverse it. In our two tests, that gap lay 0.3 and 0.4 eV above the measured edge of absorption.", "Coordinates of k are in the reciprocal axes of the conventional cell.", "The remaining notes are on the crystal's structure and ground state.", "In a crystal of molecules, the gap in r²SCAN+rVV10 was typically 35 to 45% narrower than by G₀W₀ in our tests."], "structure": {"cell": {"a": 5.272, "b": 6.335, "c": 16.524, "alpha": 87.77, "beta": 83.07, "gamma": 79.78}, "sites": [["C", "2i", -0.0032, 0.2456, 0.0629], ["C", "2i", -0.0021, 0.0398, 0.1075], ["C", "2i", -0.0077, 0.6559, 0.1927], ["C", "2i", 0.159, 0.389, 0.2853], ["C", "2i", 0.2285, 0.1865, 0.8004], ["C", "2i", 0.2256, 0.9944, 0.843], ["C", "2i", 0.2178, 0.8786, 0.1005], ["C", "2i", 0.2065, 0.1684, 0.3007], ["C", "2i", 0.2162, 0.6858, 0.1429], ["C", "2i", 0.2733, 0.8765, 0.5607], ["C", "2i", 0.2822, 0.5264, 0.3244], ["C", "2i", 0.3882, 0.0866, 0.3526], ["C", "2i", 0.466, 0.4422, 0.3755], ["C", "2i", 0.4763, 0.7791, 0.6112], ["H", "2i", 0.0251, 0.8172, 0.4926], ["H", "2i", 0.1004, 0.0667, 0.2717], ["H", "2i", 0.205, 0.4097, 0.9904], ["H", "2i", 0.23, 0.6979, 0.3149], ["H", "2i", 0.399, 0.2177, 0.7619], ["H", "2i", 0.395, 0.8687, 0.8379], ["H", "2i", 0.3853, 0.5594, 0.1369], ["H", "2i", 0.3891, 0.903, 0.0607], ["H", "2i", 0.4309, 0.9164, 0.3662], ["H", "2i", 0.4344, 0.4529, 0.5945], ["O", "2i", 0.022, 0.5364, 0.7665], ["O", "2i", 0.1725, 0.7395, 0.5225], ["O", "2i", 0.2007, 0.6159, 0.9363], ["O", "2i", 0.2035, 0.0734, 0.5562], ["O", "2i", 0.2211, 0.2687, 0.0227]], "relaxed_in": "r²SCAN+rVV10", "starting_structure": "a measured one from the Crystallography Open Database"}, "values": {"refractive_index_at_long_wavelengths": 1.82, "electronic_permittivity": 3.32, "refractive_index_at_589_nm": 1.88, "refractive_index_at_589_nm_by_polarisation": {"at 30° from c": 1.66, "at 25° from a": 1.83, "at 42° from b": 2.13}, "birefringence_at_long_wavelengths": 0.396, "birefringence_at_589_nm": 0.464, "abbe_number": 17, "onset_of_direct_absorption_at_1_per_μm_eV": 4.02, "onset_above_band_gap_eV": 0.05, "onset_of_direct_absorption_at_10_per_μm_eV": 4.06, "direct_absorption_at_589_nm_per_μm": 0, "efficiency_of_an_ideal_solar_cell_0.5_μm_thick_by_direct_absorption_percent": 0.0}, "ground_state": {"method": "r²SCAN+rVV10", "program": "dft", "energy_above_hull_meV_per_atom": 205, "magnetic_order": "none"}, "notes_on_the_results": {"notes": ["Every transition is moved up by 0.77 eV, which makes the least direct gap 4.02 eV, as in HSE06. The band gap in HSE06 is 3.97 eV, and without phonons nothing is absorbed between the two.", "The transition across r²SCAN+rVV10's least direct gap, at the zone-boundary point k = (0.5, 0.5, 0), is weak: its Kane energy 2|p|²/m is 0.83 eV, as a mean over polarisations. The first transition at that point whose mean Kane energy is 1 eV or more lies 0.52 eV higher. But absorption is strong just above that gap, so the transition across the least direct gap doesn't describe the edge.", "Some polarisation reaches 1 per μm at 4.02 eV, and at 4.24 eV all of them do, a spread of 0.22 eV. The first polarisation lies at 42° from c and the last at 37° from a, 88° apart.", "Up to 11 eV, the mean ε₂, smoothed by 0.1 eV, has 6 peaks, of which the lowest in energy and the most prominent are 3.9 at 4.4 eV, 3.9 at 5.2 eV, 3.2 at 5.9 eV and 3.1 at 6.3 eV."]}, "run_times": {"this_property": ["HSE06 single point with band energies (58 atoms, 12 k-points, bands at 6 k-points): 45 s on 16 vCPUs (Intel Xeon).", "r²SCAN+rVV10 single point with independent-particle optics (58 atoms, 36 k-points, 231 bands, k·p interpolation between the k-points): 29 s on 16 vCPUs (AMD EPYC).", "r²SCAN+rVV10 single point with independent-particle optics (58 atoms, 36 k-points, 1 k-point for the optics, 80 empty bands): 19 s on 16 vCPUs (AMD EPYC).", "Together these used 25 vCPU-minutes."]}}